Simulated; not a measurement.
{"material": "amorphous Mg₀.₈Si₀.₂O₀.₇₃N₀.₃₁ on monolayer MoS₂", "family": "amorphous insulators on monolayer channels", "design": {"channel": "MoS2", "host": "Mg", "guest": "Si", "share": 0.2, "nitrogen": 0.3}, "what": "one periodic stack of amorphous Mg₀.₈Si₀.₂O₀.₇₃N₀.₃₁ and monolayer MoS₂, with two interfaces", "formula": "Mg58Mo12H8N24O56S24Si15", "method": "A stack is periodic, with one perfect trigonal prismatic sheet of 12 formula units between the two faces of a film of the insulator. The film was melted and quenched alone by the learned potential PET-MAD, with every mass set to 25 u, and four hydrogens on each face, which extra anions balance (two H₂O in an oxide). Restraints kept it within 21 Å, the anions apart, and each hydrogen on an anion near its face. That potential, with D3's dispersion, laid the sheet on the film and set the stack's height. Then r²SCAN+rVV10 relaxed its atoms for up to about eight steps at Γ, and r²SCAN at one other k-point lined up the sheet and the film's middle by the potentials at their atoms. The insulator's edges are medians over 6 cells of the glass alone, which PET-MAD quenched and r²SCAN relaxed. They are from PBE0 with 1/ε∞ of exact exchange, in one snapshot of PET-MAD's zero-point and 300 K vibrations. The sheet is cut from the 2H crystal, as r²SCAN+rVV10 relaxes that. Its edges are the free sheet's in HSE06, each moved as spin–orbit coupling moves r²SCAN's. The code is our DFT code, but for the crystal, the spin–orbit shifts and the glass's ε∞, which are VASP's.", "check_against_measurements": {"summary": "This method failed its check, against 20 barriers for holes by photoemission on MoS₂ and WS₂ of one or more layers. A change of insulator was 1.31 eV off (root mean square), where 0.5 was allowed and predicting no change gives 1.28. The values were 1.0 eV off, and the worst, one each of TiO₂ and ZnO, 2.5 eV. Three changes of channel on silica were 0.95 eV off, against 0.57. Six conduction edges by internal photoemission were from 0.4 eV too low to 1.4 eV too high. These figures are from before hydrogen was tethered to the anions in the melt. The channel's gap, which the barrier for electrons subtracts, is unchecked, as are the density, the permittivity and the bonds.", "properties": {}}, "caveats": ["The barriers rest on the dipoles of the film's faces, which the potential and the assumed amount of hydrogen set, and the standard errors leave that out. The potential feels no long-range field, and nothing keeps a film unpolarised. So a stack's barriers are for the film's middle, between faces whose own can differ by 2 eV. An insulator that is grown on a sheet may meet it quite differently, and its screening of the sheet's gap isn't included.", "A stack has a gap if r²SCAN gives it over 0.3 eV at its one k-point. The others are averaged in, and the mean is unsound if they are the majority.", "By our own rule, a cell is partly crystallised if its cations' strongest Bragg peak is over half a perfect crystal's. Glassy ones have 0.15 to 0.4 of it, and some lie between.", "The hybrid's gaps of these glasses can miss those of real films by about 2 eV either way. Silica's is 9.9 eV against a measured 8.9 (Afanas'ev and Stesmans, 2000).", "The quick quench leaves defects in some films, such as molecules of water, or silicon with under four anions."], "this_stack": {"electron_barrier_ev": null, "hole_barrier_ev": null, "r2scan_gap_at_one_k_point_ev": 0.09}, "mean_of_all_stacks": {"electron_barrier_ev": null, "hole_barrier_ev": null, "percent_with_a_gap": 31.25}, "partly_crystallised": false, "strongest_bragg_peak_of_the_cations": 0.148, "closest_pair_across_without_hydrogen": {"atoms": "S–O", "angstrom": 2.7}, "hydrogens_on_no_anion": 0, "oxygens_with_two_or_more_hydrogens": 0, "silicons_with_under_four_anions": 0, "quench_ps": 15.3, "structure_from_learned_potential": {"lattice_angstrom": [[11.0, 0.0, 0.0], [-5.5, 9.526, 0.0], [0.0, 0.0, 26.969]], "sites_fractional": [["Mo", 0.1687, 0.6857, 0.0634], ["S", 0.8383, 0.3541, 0.0072], ["S", 0.8354, 0.3508, 0.1229], ["Mo", 0.3363, 0.0245, 0.0607], ["S", 0.0019, 0.6827, 0.0074], ["S", 0.0066, 0.6899, 0.1219], ["Mo", 0.1697, 0.1863, 0.0637], ["S", 0.8353, 0.8529, 0.0068], ["S", 0.8377, 0.854, 0.1216], ["Mo", 0.3377, 0.5202, 0.0649], ["S", 0.0033, 0.1881, 0.0068], ["S", 0.0035, 0.1853, 0.1218], ["Mo", 0.5049, 0.8538, 0.0625], ["S", 0.1692, 0.5175, 0.0071], ["S", 0.1704, 0.5218, 0.1227], ["Mo", 0.5038, 0.3533, 0.0638], ["S", 0.1671, 0.0211, 0.0046], ["S", 0.1719, 0.0208, 0.1205], ["Mo", 0.6702, 0.6866, 0.0643], ["S", 0.3371, 0.354, 0.0065], ["S", 0.3369, 0.3516, 0.1216], ["Mo", 0.8369, 0.0202, 0.064], ["S", 0.5036, 0.6846, 0.0062], ["S", 0.5055, 0.6896, 0.1216], ["Mo", 0.6696, 0.1861, 0.0639], ["S", 0.3351, 0.8517, 0.0043], ["S", 0.3365, 0.8607, 0.1156], ["Mo", 0.8372, 0.5197, 0.0654], ["S", 0.5066, 0.1906, 0.0048], ["S", 0.501, 0.1853, 0.1204], ["Mo", 0.0041, 0.8535, 0.0636], ["S", 0.6721, 0.5208, 0.007], ["S", 0.6684, 0.5199, 0.122], ["Mo", 0.0031, 0.3525, 0.0652], ["S", 0.6717, 0.0211, 0.0056], ["S", 0.6699, 0.0195, 0.1212], ["O", 0.2845, 0.0457, 0.5087], ["Si", 0.8993, 0.2224, 0.5165], ["Mg", 0.1301, 0.7961, 0.2882], ["O", 0.0189, 0.2878, 0.3628], ["Mg", 0.1513, 0.3284, 0.7462], ["O", 0.9741, 0.6295, 0.7511], ["N", 0.7646, 0.7393, 0.7453], ["Mg", 0.4829, 0.1725, 0.2629], ["O", 0.3474, 0.5064, 0.2326], ["Mg", 0.3458, 0.0427, 0.6503], ["Mg", 0.1219, 0.0821, 0.8304], ["Si", 0.9683, 0.8591, 0.3831], ["O", 0.4307, 0.9389, 0.6813], ["O", 0.9571, 0.5948, 0.5693], ["Mg", 0.8055, 0.7017, 0.2834], ["O", 0.7498, 0.9623, 0.8388], ["Mg", 0.7198, 0.0248, 0.4284], ["N", 0.9207, 0.8653, 0.5439], ["O", 0.4389, 0.3859, 0.6164], ["O", 0.8503, 0.5693, 0.3164], ["N", 0.7591, 0.11, 0.5533], ["N", 0.2625, 0.5454, 0.5949], ["Mg", 0.777, 0.5748, 0.7747], ["N", 0.3917, 0.1047, 0.4022], ["Mg", 0.4475, 0.475, 0.2954], ["Si", 0.8201, 0.519, 0.6066], ["Mg", 0.6999, 0.6829, 0.4399], ["Mg", 0.9931, 0.851, 0.7514], ["O", 0.9864, 0.7897, 0.9169], ["N", 0.4869, 0.3149, 0.309], ["O", 0.5551, 0.059, 0.2298], ["O", 0.0961, 0.8663, 0.3511], ["Mg", 0.7601, 0.2191, 0.6166], ["Mg", 0.603, 0.218, 0.4262], ["N", 0.1961, 0.8708, 0.5915], ["O", 0.8619, 0.8743, 0.3425], ["Si", 0.3218, 0.2847, 0.6568], ["O", 0.0315, 0.9752, 0.4275], ["N", 0.044, 0.1051, 0.7564], ["Si", 0.9555, 0.7361, 0.8592], ["Mg", 0.063, 0.5344, 0.7953], ["O", 0.6699, 0.9539, 0.7007], ["Mg", 0.4385, 0.3141, 0.3825], ["Mg", 0.6426, 0.855, 0.632], ["O", 0.3796, 0.8937, 0.8536], ["Mg", 0.2657, 0.7888, 0.7195], ["Mg", 0.5001, 0.7103, 0.2405], ["N", 0.9275, 0.3237, 0.7738], ["Mg", 0.9071, 0.9662, 0.4807], ["N", 0.3366, 0.9625, 0.2894], ["Mg", 0.3154, 0.5771, 0.674], ["Mg", 0.3608, 0.0044, 0.8018], ["N", 0.5616, 0.0532, 0.7736], ["O", 0.8734, 0.7083, 0.4105], ["Si", 0.3508, 0.5854, 0.795], ["O", 0.6664, 0.0254, 0.3618], ["Mg", 0.6007, 0.8945, 0.5178], ["O", 0.3145, 0.1535, 0.8087], ["N", 0.3942, 0.229, 0.6997], ["N", 0.7993, 0.3231, 0.2733], ["Mg", 0.9487, 0.3461, 0.4241], ["Si", 0.7503, 0.7236, 0.5519], ["Si", 0.5501, 0.4479, 0.4863], ["O", 0.7076, 0.8601, 0.4588], ["O", 0.993, 0.8631, 0.2558], ["N", 0.7814, 0.3422, 0.3888], ["O", 0.3491, 0.437, 0.7828], ["O", 0.7263, 0.3633, 0.5818], ["Si", 0.9032, 0.4984, 0.2706], ["Mg", 0.1378, 0.5064, 0.3363], ["O", 0.3995, 0.3974, 0.5174], ["O", 0.082, 0.5625, 0.3999], ["Mg", 0.9191, 0.1492, 0.8053], ["Mg", 0.7574, 0.1523, 0.2339], ["O", 0.4983, 0.8428, 0.2953], ["O", 0.8588, 0.9268, 0.6421], ["O", 0.237, 0.363, 0.6778], ["Mg", 0.5455, 0.9087, 0.8249], ["N", 0.0811, 0.5827, 0.2758], ["Mg", 0.2311, 0.1019, 0.444], ["Si", 0.9827, 0.6378, 0.6905], ["Mg", 0.5885, 0.7509, 0.7312], ["Mg", 0.3702, 0.2407, 0.562], ["Mg", 0.6855, 0.3694, 0.3275], ["Mg", 0.9005, 0.5583, 0.3862], ["Mg", 0.979, 0.0219, 0.2911], ["O", 0.3435, 0.7934, 0.4109], ["O", 0.6217, 0.6793, 0.2818], ["O", 0.4504, 0.118, 0.5836], ["O", 0.4225, 0.9099, 0.5301], ["O", 0.0485, 0.2599, 0.5464], ["Mg", 0.2261, 0.101, 0.741], ["Mg", 0.8965, 0.0606, 0.698], ["O", 0.7897, 0.6412, 0.8448], ["Mg", 0.2713, 0.0604, 0.3381], ["Mg", 0.6005, 0.1569, 0.5296], ["O", 0.0064, 0.8771, 0.8257], ["Mg", 0.4461, 0.3299, 0.7776], ["O", 0.6422, 0.381, 0.7657], ["Si", 0.2087, 0.6647, 0.4397], ["Si", 0.3292, 0.9712, 0.5545], ["Mg", 0.799, 0.4576, 0.513], ["N", 0.2401, 0.5573, 0.8444], ["O", 0.1261, 0.6474, 0.6703], ["Si", 0.5775, 0.0329, 0.7126], ["O", 0.8519, 0.5774, 0.2266], ["O", 0.15, 0.1533, 0.3245], ["Mg", 0.2333, 0.722, 0.8744], ["O", 0.2543, 0.5534, 0.4632], ["Mg", 0.6106, 0.3385, 0.6931], ["Mg", 0.2071, 0.5769, 0.2241], ["N", 0.7066, 0.5893, 0.5087], ["O", 0.5929, 0.0639, 0.465], ["O", 0.6635, 0.1912, 0.6844], ["Mg", 0.4534, 0.9379, 0.3573], ["Mg", 0.2411, 0.4563, 0.5262], ["Mg", 0.7354, 0.7772, 0.8166], ["Mg", 0.3548, 0.494, 0.4169], ["O", 0.9066, 0.3661, 0.4962], ["Mg", 0.9087, 0.0791, 0.5935], ["O", 0.9835, 0.7825, 0.6749], ["Mg", 0.0371, 0.9135, 0.6144], ["O", 0.5196, 0.7185, 0.8027], ["N", 0.9284, 0.2245, 0.6501], ["N", 0.2907, 0.455, 0.3431], ["Mg", 0.7151, 0.2564, 0.784], ["O", 0.0246, 0.1601, 0.8662], ["Si", 0.4335, 0.9118, 0.256], ["Mg", 0.6909, 0.8932, 0.3174], ["O", 0.5893, 0.317, 0.491], ["Si", 0.17, 0.2858, 0.3586], ["Mg", 0.1685, 0.668, 0.5973], ["N", 0.621, 0.7599, 0.5651], ["Mg", 0.8207, 0.2076, 0.3336], ["Mg", 0.3803, 0.9541, 0.4572], ["Mg", 0.891, 0.3351, 0.7004], ["O", 0.5274, 0.6728, 0.6655], ["O", 0.7535, 0.6268, 0.6061], ["Mg", 0.7818, 0.7315, 0.6711], ["O", 0.9058, 0.15, 0.4633], ["Mg", 0.0499, 0.7819, 0.5277], ["N", 0.3662, 0.7745, 0.2152], ["O", 0.8296, 0.0603, 0.2757], ["O", 0.2096, 0.9188, 0.7448], ["O", 0.1518, 0.7356, 0.4788], ["N", 0.837, 0.4901, 0.6679], ["Mg", 0.4702, 0.576, 0.597], ["N", 0.2793, 0.6221, 0.7455], ["O", 0.2354, 0.2706, 0.4129], ["N", 0.5326, 0.4887, 0.4272], ["Mg", 0.1098, 0.3533, 0.618], ["O", 0.0438, 0.6564, 0.8507], ["O", 0.2121, 0.1414, 0.6225], ["H", 0.3515, 0.4576, 0.2034], ["H", 0.3678, 0.8066, 0.1802], ["H", 0.9932, 0.8579, 0.2202], ["H", 0.8056, 0.5282, 0.1968], ["H", 0.7968, 0.9936, 0.8704], ["H", 0.9322, 0.8255, 0.9325], ["H", 0.0462, 0.2113, 0.8966], ["H", 0.2247, 0.4754, 0.8662]]}, "structure_after_r2scan": {"lattice_angstrom": [[11.0, 0.0, 0.0], [-5.5, 9.526, 0.0], [0.0, 0.0, 26.969]], "sites_fractional": [["Mo", 0.248, 0.7686, 0.0601], ["S", 0.9121, 0.4347, 0.0008], ["S", 0.9138, 0.4332, 0.1165], ["Mo", 0.4138, 0.1032, 0.0581], ["S", 0.0834, 0.7674, 0.0027], ["S", 0.0807, 0.7675, 0.118], ["Mo", 0.2458, 0.2672, 0.0588], ["S", 0.9132, 0.9347, 0.0027], ["S", 0.9138, 0.9339, 0.1175], ["Mo", 0.4131, 0.6004, 0.0594], ["S", 0.0785, 0.2658, 0.0008], ["S", 0.0804, 0.2684, 0.117], ["Mo", 0.5805, 0.9349, 0.0596], ["S", 0.247, 0.602, 0.0013], ["S", 0.2427, 0.596, 0.1164], ["Mo", 0.5805, 0.435, 0.0592], ["S", 0.2451, 0.1002, 0.0008], ["S", 0.2478, 0.102, 0.1168], ["Mo", 0.7461, 0.7669, 0.0597], ["S", 0.4135, 0.4346, 0.0012], ["S", 0.4128, 0.433, 0.1166], ["Mo", 0.9135, 0.1014, 0.0599], ["S", 0.58, 0.7677, 0.0018], ["S", 0.579, 0.7669, 0.1178], ["Mo", 0.7466, 0.2679, 0.0591], ["S", 0.4141, 0.9345, 0.0012], ["S", 0.4157, 0.9408, 0.1154], ["Mo", 0.9139, 0.6011, 0.0595], ["S", 0.5812, 0.2695, 0.0008], ["S", 0.58, 0.2684, 0.1169], ["Mo", 0.081, 0.9338, 0.0596], ["S", 0.7469, 0.6011, 0.0018], ["S", 0.7465, 0.6008, 0.1172], ["Mo", 0.0782, 0.4324, 0.0581], ["S", 0.7469, 0.1007, 0.0017], ["S", 0.7472, 0.1024, 0.118], ["O", 0.2729, 0.0294, 0.5086], ["Si", 0.882, 0.2047, 0.5167], ["Mg", 0.1077, 0.7793, 0.2877], ["O", 0.0032, 0.2711, 0.3627], ["Mg", 0.1326, 0.3042, 0.7483], ["O", 0.9579, 0.607, 0.7538], ["N", 0.7476, 0.7175, 0.7475], ["Mg", 0.4469, 0.1596, 0.2619], ["O", 0.3444, 0.5098, 0.2309], ["Mg", 0.3329, 0.021, 0.651], ["Mg", 0.1039, 0.0601, 0.8312], ["Si", 0.9498, 0.8437, 0.3848], ["O", 0.4136, 0.917, 0.6846], ["O", 0.9399, 0.576, 0.5709], ["Mg", 0.7887, 0.6981, 0.2944], ["O", 0.7306, 0.9346, 0.8415], ["Mg", 0.7018, 0.0061, 0.4292], ["N", 0.9023, 0.8463, 0.5456], ["O", 0.4211, 0.3675, 0.6178], ["O", 0.838, 0.5562, 0.3114], ["N", 0.7417, 0.0909, 0.5531], ["N", 0.2406, 0.5231, 0.5964], ["Mg", 0.7597, 0.551, 0.7751], ["N", 0.3769, 0.0884, 0.3997], ["Mg", 0.4356, 0.4727, 0.2958], ["Si", 0.804, 0.5001, 0.6089], ["Mg", 0.6804, 0.6647, 0.4425], ["Mg", 0.9759, 0.8302, 0.7552], ["O", 0.9385, 0.7606, 0.9209], ["N", 0.4824, 0.317, 0.3057], ["O", 0.5351, 0.0581, 0.2289], ["O", 0.0723, 0.8436, 0.3515], ["Mg", 0.7413, 0.1975, 0.6174], ["Mg", 0.5883, 0.2057, 0.4259], ["N", 0.1808, 0.8523, 0.5921], ["O", 0.8472, 0.8656, 0.3443], ["Si", 0.3033, 0.2642, 0.6579], ["O", 0.0182, 0.9577, 0.4292], ["N", 0.0269, 0.0787, 0.7581], ["Si", 0.9315, 0.7094, 0.8624], ["Mg", 0.0448, 0.5086, 0.797], ["O", 0.6543, 0.9335, 0.7046], ["Mg", 0.425, 0.2999, 0.3795], ["Mg", 0.6224, 0.8334, 0.636], ["O", 0.363, 0.8716, 0.859], ["Mg", 0.2498, 0.7686, 0.7244], ["Mg", 0.4942, 0.7148, 0.2397], ["N", 0.9071, 0.2967, 0.7758], ["Mg", 0.8914, 0.9493, 0.4823], ["N", 0.3099, 0.952, 0.286], ["Mg", 0.2857, 0.5558, 0.6771], ["Mg", 0.3437, 0.9834, 0.8066], ["N", 0.5421, 0.0301, 0.7769], ["O", 0.8492, 0.6893, 0.4085], ["Si", 0.3298, 0.5596, 0.7981], ["O", 0.6511, 0.0111, 0.3621], ["Mg", 0.5855, 0.8751, 0.5205], ["O", 0.2982, 0.1334, 0.8117], ["N", 0.3752, 0.2054, 0.7002], ["N", 0.7978, 0.3113, 0.2731], ["Mg", 0.9315, 0.331, 0.4248], ["Si", 0.7325, 0.7034, 0.5545], ["Si", 0.5313, 0.4285, 0.4868], ["O", 0.6913, 0.8431, 0.4606], ["O", 0.9663, 0.8408, 0.2566], ["N", 0.7657, 0.3278, 0.3866], ["O", 0.3305, 0.4134, 0.7848], ["O", 0.7088, 0.3445, 0.5842], ["Si", 0.9001, 0.486, 0.2679], ["Mg", 0.1242, 0.4926, 0.3372], ["O", 0.3781, 0.3747, 0.5167], ["O", 0.0647, 0.5468, 0.4002], ["Mg", 0.8966, 0.1195, 0.806], ["Mg", 0.7366, 0.1369, 0.2351], ["O", 0.4795, 0.8392, 0.2928], ["O", 0.84, 0.9037, 0.644], ["O", 0.2186, 0.342, 0.6799], ["Mg", 0.5272, 0.8853, 0.8281], ["N", 0.0763, 0.575, 0.2769], ["Mg", 0.2204, 0.0904, 0.4452], ["Si", 0.9698, 0.6182, 0.6931], ["Mg", 0.5712, 0.7282, 0.7333], ["Mg", 0.3548, 0.2236, 0.5631], ["Mg", 0.6759, 0.3561, 0.3235], ["Mg", 0.8844, 0.5433, 0.3844], ["Mg", 0.9599, 0.0071, 0.2899], ["O", 0.3263, 0.7767, 0.4101], ["O", 0.6072, 0.6774, 0.2841], ["O", 0.4345, 0.099, 0.5847], ["O", 0.4086, 0.8932, 0.5303], ["O", 0.0308, 0.2421, 0.5462], ["Mg", 0.2107, 0.0764, 0.7427], ["Mg", 0.8808, 0.0387, 0.6992], ["O", 0.7683, 0.6128, 0.8456], ["Mg", 0.2412, 0.033, 0.3405], ["Mg", 0.5834, 0.1375, 0.5291], ["O", 0.9893, 0.854, 0.8308], ["Mg", 0.4283, 0.3079, 0.7792], ["O", 0.6238, 0.357, 0.767], ["Si", 0.1918, 0.6491, 0.4397], ["Si", 0.3141, 0.9529, 0.555], ["Mg", 0.7796, 0.4395, 0.5153], ["N", 0.2238, 0.5313, 0.8492], ["O", 0.1144, 0.6297, 0.6728], ["Si", 0.5607, 0.0113, 0.7158], ["O", 0.8687, 0.5513, 0.2155], ["O", 0.1332, 0.1369, 0.323], ["Mg", 0.2144, 0.6961, 0.876], ["O", 0.236, 0.5367, 0.4633], ["Mg", 0.5927, 0.316, 0.6941], ["Mg", 0.2032, 0.576, 0.2253], ["N", 0.6859, 0.57, 0.5107], ["O", 0.5758, 0.0496, 0.4637], ["O", 0.6466, 0.1691, 0.687], ["Mg", 0.4378, 0.9298, 0.3582], ["Mg", 0.2214, 0.4372, 0.5268], ["Mg", 0.7096, 0.7469, 0.819], ["Mg", 0.3362, 0.4733, 0.418], ["O", 0.8859, 0.3474, 0.4965], ["Mg", 0.8868, 0.0525, 0.5936], ["O", 0.9726, 0.7643, 0.6777], ["Mg", 0.0235, 0.8965, 0.6164], ["O", 0.4986, 0.6944, 0.8047], ["N", 0.9093, 0.2003, 0.6508], ["N", 0.2751, 0.4395, 0.3427], ["Mg", 0.6961, 0.2332, 0.7863], ["O", 0.9989, 0.1276, 0.8695], ["Si", 0.4138, 0.9079, 0.2539], ["Mg", 0.6713, 0.8805, 0.3177], ["O", 0.5721, 0.2988, 0.4917], ["Si", 0.1543, 0.2699, 0.3577], ["Mg", 0.149, 0.6474, 0.5989], ["N", 0.6038, 0.7407, 0.5685], ["Mg", 0.8056, 0.1961, 0.3355], ["Mg", 0.3638, 0.9364, 0.4577], ["Mg", 0.8716, 0.3106, 0.702], ["O", 0.4968, 0.6528, 0.6688], ["O", 0.7386, 0.6089, 0.6084], ["Mg", 0.7721, 0.7129, 0.6736], ["O", 0.8884, 0.1332, 0.4632], ["Mg", 0.0331, 0.7632, 0.5294], ["N", 0.356, 0.7742, 0.2108], ["O", 0.8055, 0.0338, 0.2717], ["O", 0.192, 0.8945, 0.7513], ["O", 0.1367, 0.7226, 0.4785], ["N", 0.8231, 0.4719, 0.6701], ["Mg", 0.4485, 0.5573, 0.601], ["N", 0.2501, 0.5944, 0.751], ["O", 0.2193, 0.2519, 0.4112], ["N", 0.5159, 0.4697, 0.4272], ["Mg", 0.0927, 0.3259, 0.6186], ["O", 0.0216, 0.6305, 0.8573], ["O", 0.192, 0.1253, 0.6222], ["H", 0.3545, 0.4622, 0.2025], ["H", 0.3441, 0.8046, 0.1768], ["H", 0.9585, 0.8268, 0.2212], ["H", 0.7789, 0.486, 0.2014], ["H", 0.7837, 0.9695, 0.872], ["H", 0.9402, 0.8488, 0.9228], ["H", 0.0363, 0.2067, 0.8915], ["H", 0.2166, 0.455, 0.8723]]}, "definitions": "The barrier for holes is the channel's valence edge less the insulator's, and that for electrons is the insulator's conduction edge less the channel's. By our own rule, the glass's valence edge passes over one filled level for every 20 anions, which in oxides usually puts it 0.2 to 0.7 eV under the highest, and with nitrogen can put it further. Its conduction edge passes over up to as many empty levels that are spread over fewer than ten atoms.", "notes_on_the_results": {"why_null": "Most of this design's stacks have no gap, so charge can cross their interfaces and pin the line-up. The mean barriers are left null, as are those of each stack with no gap."}, "run_times": ["r²SCAN and HSE06 on the channel in our DFT code, 2 runs (3 to 12 atoms): 8 to 30 s each on 16 vCPUs (AMD EPYC, Intel Xeon).", "melt, quench and vibrations of the glass with PET-MAD, 6 runs (133 atoms): 2,337 to 3,149 s each on 4 vCPUs (AMD EPYC).", "r²SCAN relaxation of the glass in our DFT code, 6 runs (133 atoms): 149 to 361 s each on 16 vCPUs (AMD EPYC, Intel Xeon).", "levels of the glass in our DFT code, once with HSE06 and twice with dielectric-dependent PBE0, 6 runs (133 atoms): 225 to 472 s each on 16 vCPUs (AMD EPYC, Intel Xeon).", "melt and quench of the film with PET-MAD, 16 runs (161 atoms): 2,232 to 3,647 s each on 4 vCPUs (AMD EPYC).", "relaxation of the sheet on the film with PET-MAD and D3, 16 runs (197 atoms): 511 to 706 s each on 4 vCPUs (AMD EPYC).", "r²SCAN+rVV10 relaxation of the stack in our DFT code, 16 runs (197 atoms): 86 to 236 s each on 16 vCPUs (AMD EPYC, Intel Xeon)."]}